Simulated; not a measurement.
{"formula": "ZrS3", "space_group": "Cmcm", "property": "point defect", "of": {"defect": "P on S's site", "site": ["S", "8g", 0.2015, 0.9118, 0.25]}, "method": {"name": "DD-RSH-CAM supercell at one k-point, with the atoms held where r²SCAN+rVV10 left them after a search in PBEsol, and corrected for its size", "program": "VASP 6.6.1, with our DFT code for the band gap and the permittivities, and pydefect 0.10.1 for the correction", "known_error": "Four deep acceptors' levels were 0.4 to 1.2 eV deeper than measured."}, "notes": ["Charges from +3 to −1 were calculated, in a supercell of 48 atoms whose images lie 10.1 Å apart. There, at one mean-value k-point, away from Γ, VASP relaxed 19 defect structures with PBEsol, and then, with r²SCAN+rVV10, the best at each charge that the defect held. A relaxation stops, often at its first step in the second functional, once it is predicted to gain under 4 meV more in the first or 8 meV in the second, and that gain is counted. One that runs out of steps may have up to 50 meV left. The size correction (after Kumagai and Oba) uses a static permittivity of 5.6 to 15.1 by axis. Of two sites it is on the one that is lowest at a charge of −1, by 0.76 eV in PBEsol. Its other charges were started only there, and on another site its levels may differ.", "Only the nearest neighbours are listed, so longer bonds may be left out.", "The remaining notes are on the crystal's structure and ground state.", "The gap in r²SCAN+rVV10 is typically 20 to 30% too narrow, by our tests."], "caution": "The crystal's structure or ground state is in some doubt; see the notes after the results.", "structure": {"cell": {"a": 5.144, "b": 18.237, "c": 3.637}, "sites": [["Zr", "4c", 0, 0.1742, 0.25], ["S", "4c", 0, 0.7233, 0.25], ["S", "8g", 0.2015, 0.9118, 0.25]], "relaxed_in": "r²SCAN+rVV10", "starting_structure": "a calculated one from the Alexandria database"}, "values": {"host_band_gap_eV": 2.1, "stable_charges": [3, 1, 0, -1], "further_charges_may_be_stable": true, "transition_levels": [{"charges": "+3/+1", "above_valence_band_eV": 0.46, "below_conduction_band_eV": 1.64}, {"charges": "+1/0", "above_valence_band_eV": 0.97, "below_conduction_band_eV": 1.14}, {"charges": "0/-1", "above_valence_band_eV": 1.36, "below_conduction_band_eV": 0.74}]}, "ground_state": {"method": "r²SCAN+rVV10", "program": "our DFT code", "energy_above_hull_meV_per_atom": 7, "magnetic_order": "none"}, "notes_on_the_results": {"notes": ["VASP then ran DD-RSH-CAM on five of the defect's structures and on the perfect cell, with the atoms held. Those are the states that were stable in r²SCAN or might become so, and the hybrid hasn't tested any other charge. The valence-band top is the perfect cell's highest level, moved by r²SCAN's step from its k-point to the true top, and the gap of 2.1 eV is DD-RSH-CAM's by our DFT code. DD-RSH-CAM's share of exact exchange falls from 100% at short range to 15% at long range, which is the inverse of the crystal's electronic permittivity, and is half way between at 0.4 Å. Where a band edge is made of d levels whose shell isn't full, DD-RSH-CAM's gap can be far too wide: by 1 to 3 eV in the monoxides from MnO to NiO (Liu et al., 2020, J. Phys.: Condens. Matter 32, 015502). In our tests it is 0.7 eV too wide in TiO₂, whose shell is empty, and in LiCoO₂, whose cobalt has no moment, it is 6.5 eV where HSE06 gives 4.2.", "As the Fermi level rises through the gap, the defect's charge goes from +3 to +1, then 0, then −1. (+3/+1) lies 0.46 eV above the valence-band top and 1.64 eV below the conduction-band bottom. It takes more than one electron at once, but there the charge +2 lies 0.01 eV higher, so near that a negative U isn't shown. (+1/0) lies 0.97 eV above the valence-band top and 1.14 eV below the conduction-band bottom. (0/−1) lies 1.36 eV above the valence-band top and 0.74 eV below the conduction-band bottom.", "Counting from the valence-band top, the study from r²SCAN+rVV10's energies, in HSE06's gap of 1.8 eV, has (+3/+2) at 0.21 eV; (+2/+1) at 0.28 eV; (+1/0) at 0.72 eV; (0/−1) at 1.18 eV. That puts (+3/+2) 1.61 eV, (+2/+1) 1.55 eV, (+1/0) 1.10 eV and (0/−1) 0.64 eV below HSE06's conduction-band bottom.", "At a charge of −1, it has 1 S at 2.14 Å and 2 Zr at 2.59 Å, where S had 1 S at 2.07 Å and 2 Zr at 2.62 Å. At a charge of 0, with one unpaired electron and 45% of the atoms' spin on one P, it has 1 S at 2.08 Å, where S had 1 S at 2.07 Å. At a charge of +1, it has 2 S at 2.09 to 2.18 Å, where S had 1 S at 2.07 Å, and lies 0.8 Å off the site, and one S atom has moved 0.8 Å towards the defect's site. At a charge of +3, it has 3 S at 2.06 to 2.25 Å, where S had 1 S at 2.07 Å, and lies 1.6 Å off the site, and one S atom has moved 0.9 Å towards the defect's site.", "The remaining notes are on the crystal's structure and ground state.", "The crystal lies 7 meV per atom above another structure of this formula, one from the Materials Project in space group P2_1/m."]}, "run_times": {"this_property": ["Our DFT code, r²SCAN DFPT permittivity and Born charges with their ground state (8 atoms, 120 k-points, further k-points of its own for the field's response): 16 s on 16 vCPUs (AMD EPYC).", "Our DFT code, RPA@r²SCAN dielectric matrix at one q-point with its ground state (8 atoms, 9 k-points, 712 empty bands, 150 eV screening cutoff): 11 s on 16 vCPUs (AMD EPYC).", "Our DFT code, DD-RSH-CAM single point (8 atoms, 96 k-points): 30 s on 16 vCPUs (AMD EPYC).", "Our DFT code, DD-RSH-CAM's screened stand-in single point with band energies (8 atoms, 96 k-points, bands at 1 k-point): 50 s on 16 vCPUs (AMD EPYC).", "Our DFT code, r²SCAN single point, 2 runs (8 atoms): 4 s (60 k-points) and 17 s (200 k-points) on 4 vCPUs.", "Our DFT code, r²SCAN single point with band energies, 2 runs (8 atoms, 60 k-points): 6 s (bands at 4 k-points) and 22 s (bands at 83 k-points) on 4 vCPUs.", "Our DFT code, HSE06 single point with band energies (8 atoms, 96 k-points, bands at 1 k-point): 38 s on 16 vCPUs (AMD EPYC).", "Our DFT code, r²SCAN single point with band energies (8 atoms, 140 k-points, bands at 4 k-points): 6 s on 4 vCPUs (AMD EPYC).", "Our DFT code, r²SCAN DFPT Γ-point phonons, permittivity and Born charges with their ground state (8 atoms, 120 k-points, further k-points of its own for the field's response): 26 s on 16 vCPUs (AMD EPYC).", "pydefect, finite-size charge corrections, 25 runs: 2 to 4 s each on 4 vCPUs, summing to 61 s.", "Its runs, timed or not, include those on the perfect crystal, and the semilocal search for the defect's structures."]}}